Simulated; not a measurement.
{"formula": "Rb2KAsF6", "space_group": "Fm-3m", "property": "electric field gradients and quadrupole couplings", "method": {"name": "r²SCAN", "program": "dft", "known_error": "In our tests on 74 crystals, 83 quadrupole couplings of various elements lay typically 10% from the measured ones, and within 25% four times in five, though small ones can be far off."}, "notes": ["The gradients are for atoms at rest. Vzz is the tensor's principal value of largest size.", "The remaining notes are on the crystal's structure and ground state.", "The gap of a halide in r²SCAN is typically 25 to 35% too narrow, by our tests."], "structure": {"cell": {"a": 9.084}, "sites": [["Rb", "8c", 0.25, 0.25, 0.25], ["K", "4a", 0, 0, 0], ["As", "4b", 0.5, 0.5, 0.5], ["F", "24e", 0.2745, 0, 0]], "relaxed_in": "r²SCAN", "starting_structure": "a calculated one from the Materials Project"}, "values": {"sites": {"Rb": {"Vzz_1e21_V_per_m2": 0.0}, "K": {"Vzz_1e21_V_per_m2": 0.0}, "As": {"Vzz_1e21_V_per_m2": 0.0}, "F": {"Vzz_1e21_V_per_m2": 6.28, "asymmetry": 0.0, "Vzz_axis": "along ⟨100⟩ (towards a neighbouring As)"}}}, "ground_state": {"method": "r²SCAN", "program": "dft", "energy_above_hull_meV_per_atom": 76, "magnetic_order": "none"}, "notes_on_the_results": {"notes": ["Among the atoms of F, Vzz lies along 3 different directions.", "By Löwdin's projections, F's p orbital along the axis of Vzz holds 1.80 electrons, and the two across it 1.95 each on average. These counts move charge from anions to cations, so they compare only between sites with like neighbours, and to about 0.03 electron. In our tests an imbalance of under 0.2 electron followed the gradient poorly.", "The remaining notes are on the crystal's structure and ground state.", "Another structure of this formula, one from OQMD in space group P2_1/c, lies 11 meV per atom below the crystal."]}, "run_times": {"this_property": ["r²SCAN single point with electric field gradients (10 atoms, 6×6×6 k-mesh): 8 s on 4 vCPUs (Intel Xeon).", "r²SCAN single point (10 atoms, 6×6×6 k-mesh): 8 s on 4 vCPUs (Intel Xeon).", "Together these used 64 vCPU-seconds."]}}